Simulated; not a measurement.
{"formula": "WTe2", "space_group": "Pmn2_1", "property": "dilute substitutional solute", "of": {"solute": "Fe"}, "method": {"name": "r²SCAN+rVV10 supercell, relaxed in a fixed cell and corrected for its strain", "program": "dft", "known_error": "In pure non-magnetic metals, plain r²SCAN missed 22 measured heats of solution by 0.13 eV on average and up to 0.5, 32 changes of volume by 0.6 Å³ and up to 3.8, with transition metals' the worst, and 18 bindings with a vacancy by 0.07 eV and up to 0.2, and all three heats at saturation were 0.3 to 0.7 eV too high; no compound was checked."}, "notes": ["One atom of Fe took the place of one of W or Te in a supercell of 48 atoms that repeats every 9.4 Å, and the atoms were relaxed in the fixed cell. Each of six unlike sites was calculated.", "No site between the atoms was calculated. Each relaxation kept its starting symmetry, so a lower form with less would have been missed. Zero-point motion and the entropy of vibrations are left out.", "An element's sites are numbered in the order in which the structure lists them.", "The values leave out spin–orbit coupling."], "caution": "Some of these results are doubtful; see the notes after them.", "values": {"replaces": "W", "site": ["W", "2a", 0, 0.0565, 0], "heat_of_solution_from_its_element_eV": 0.3, "chemical_potential_of_the_replaced_atom_for_that_heat_from_its_element_eV": -0.34, "heat_of_solution_at_saturation_eV": 0.61, "change_of_volume_Å3_per_solute_atom": -0.2, "solute_moment_μB": 2.2}, "structure": {"cell": {"a": 3.5, "b": 6.278, "c": 14.383}, "sites": [["W", "2a", 0, 0.0565, 0], ["W", "2a", 0, 0.5882, 0.4853], ["Te", "2a", 0, 0.1921, 0.3914], ["Te", "2a", 0, 0.3144, 0.8481], ["Te", "2a", 0, 0.6603, 0.0938], ["Te", "2a", 0, 0.8453, 0.6371]], "relaxed_in": "r²SCAN+rVV10", "starting_structure": "a calculated one from the Materials Project"}, "ground_state": {"method": "r²SCAN+rVV10", "program": "dft", "energy_above_hull_meV_per_atom": 0, "magnetic_order": "none"}, "notes_on_the_results": {"notes": ["Its heat of solution on W1 is 0.30 eV, counted from ferromagnetic bcc Fe (space group Im-3m). That is for the growth of the host that favours the solute most, with a chemical potential, counted from the element at 0 K, of −0.34 eV for W, in equilibrium with elemental Te. It would be 0.30 eV on W2, 2.38 eV on Te3, 2.38 eV on Te1, 2.86 eV on Te2 and 2.86 eV on Te4, in the growth that favours each. So those differences aren't site preferences. In a growth in which the host is poorest in W, the Fe prefers the site of W2 to that of Te3 by 2.25 eV. In a growth in which the host is poorest in Te, the Fe prefers the site of W2 to that of Te3 by 1.73 eV. At saturation the heat on W1 is 0.61 eV, with chemical potentials, counted from the elements at 0 K, of −0.10 eV for Fe and −0.14 eV for W, in equilibrium with solid FeTe₂ from the Materials Project. The higher that is, the less dissolves. r²SCAN puts the magnetic metal Fe too low in energy beside many of its compounds, so a heat that is counted from it may be some tenths of an eV too high, above all where the solute loses its moment.", "Relaxing moves the nearest atoms: 6 Te by up to 0.30 Å inwards; 2 W by 0.31 Å outwards on average. By the cell's stress and the host's bulk modulus, each atom of Fe would hardly change the crystal's volume, by −0.2 Å³. The Fe has a moment of 2.18 μB. A real solute's may fluctuate or be screened, which this calculation can't show, and its size and heat depend on it. The cell has a net moment of 1.15 μB, along the solute's. The host's largest moments, up to 0.13 μB, are on 2 W at 2.8 Å from the solute's site.", "Only the neutral solute was calculated. The host's bands only touch or overlap slightly, so the real crystal may have a gap, and a charged solute may then cost less.", "The remaining notes are on the crystal's structure and ground state.", "The ground state's bands, in r²SCAN+rVV10, touch or overlap only slightly, and that functional can close a real gap."]}, "run_times": {"this_property": ["Choice of a supercell: 2 s on 16 vCPUs (AMD EPYC).", "r²SCAN+rVV10 single point, 20 runs: from 22 s (12 atoms, 432 k-points) to 5.5 min (48 atoms, 108 k-points, spin-polarised) on 16 vCPUs (AMD EPYC), summing to 48 min.", "r²SCAN+rVV10 relaxation in a fixed cell, 18 runs (48 atoms, 16 k-points): from 47 s (5 steps) to 4.6 min (spin-polarised, 12 steps) on 16 vCPUs (AMD EPYC), summing to 39 min.", "Together these used 23 vCPU-hours.", "Its runs, timed or not, include those on the perfect crystal, but not any shared ones behind its elements' energies and its competing phases."]}}